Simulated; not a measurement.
{"formula": "Sc4Cu3Al", "space_group": "P4/mmm", "property": "orbital make-up of the electronic states", "method": {"name": "r²SCAN, with Löwdin's projections of the states", "program": "our DFT code", "known_error": "In our tests on 61 crystals, our DFT code and VASP agreed within 0.05 eV on a centre and 1 point on a share nine times in ten, but another choice of orbitals often changes a share by 10 to 60% of itself, and typically moves a centre by 0.1 eV, or by 0.3 for an early metal's d and 0.7 for a metal's p."}, "notes": ["Our DFT code projects the states on free atoms' orbitals, made orthogonal by Löwdin's method, and our own script averages over energy, so counts and shares are approximate.", "A shell's centre is the mean energy of the middle 80% of its filled states, over all its element's atoms, and its marks are the means around their 10% and 90% points. Its count includes its share of the bonds, so a formally empty shell has one too.", "Energies are from the Fermi level, and states are counted down to −12 eV, or −17 for Sc 3d and Al 3p. A shell may have gaps between its marks, so its centre is a mean and needn't be a level. Weight in a distant band can pull a mark far out, and the centre too.", "Densities of states are of both spins, and are converged to about 5%, except beside narrow peaks and in dips. Those at the Fermi level are averaged over about 0.1 eV, so beside a steep edge they take in its tail.", "The rest of the states lies in shells that aren't named, such as most elements' outer s, or in no orbital, as between the atoms. Most metals' empty p shells aren't projected on, so their neighbours' counts and shares take in part of that weight.", "The d shell of Sc is wide enough to take in part of the neighbours' states, so its weight in the filled states and at the Fermi level can be too high."], "values": {"filled_shells": {"Sc 3d": {"electrons_per_atom": 1.9, "centre_eV": -1.86, "lower_mark_eV": -4.1, "upper_mark_eV": -0.3}, "Cu 3d": {"electrons_per_atom": 9.7, "centre_eV": -3.29, "lower_mark_eV": -3.8, "upper_mark_eV": -2.7}, "Al 3p": {"electrons_per_atom": 2.9, "centre_eV": -2.15, "lower_mark_eV": -4.6, "upper_mark_eV": -0.5}}, "states_at_the_fermi_level_per_eV_per_atom": 0.59, "mean_states_per_eV_per_atom_in_ranges_from_the_fermi_level": {"−1.5 to 0 eV": 0.62, "−0.3 to 0 eV": 0.58, "0 to 0.3 eV": 0.68, "0 to 1.5 eV": 0.86}, "shares_at_the_fermi_level_percent": {"Sc 3d": 60, "Al 3p": 10, "Cu 3d": 7, "the rest": 22}, "states_at_the_fermi_level_per_eV_per_atom_of_its_element": {"Sc 3d": 0.72, "Cu 3d": 0.12, "Al 3p": 0.48}}, "structure": {"cell": {"a": 4.62, "c": 6.627}, "sites": [["Sc", "4i", 0, 0.5, 0.2397], ["Cu", "1a", 0, 0, 0], ["Cu", "1b", 0, 0, 0.5], ["Cu", "1c", 0.5, 0.5, 0], ["Al", "1d", 0.5, 0.5, 0.5]], "relaxed_in": "r²SCAN", "starting_structure": "a calculated one from the Alexandria database"}, "ground_state": {"method": "r²SCAN", "program": "our DFT code", "energy_above_hull_meV_per_atom": 23, "magnetic_order": "none"}, "notes_on_the_results": {"notes": ["Within 1.5 eV of the Fermi level the density of states, per eV and atom and averaged over about 0.1 eV, is highest (1.31) at +0.55 eV. It stays above half of that from +0.12 to +0.78 eV. Within 1.5 eV of the Fermi level it is lowest (0.39) at +0.90 eV."]}, "run_times": {"this_property": ["Our DFT code, r²SCAN single point with density of states (8 atoms, 384 k-points, 1,960-point k-mesh for the density of states): 11 s on 16 vCPUs (AMD EPYC)."]}}